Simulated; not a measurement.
{"formula": "YbVO4", "space_group": "I4_1/amd", "property": "a calculation that gave no result", "of": "the optical frequencies, with the atoms that move in each", "method": {"name": "lattice dynamics at Γ, starting from the crystal as relaxed in r²SCAN+D3", "program": "our DFT code", "in_general": "The harmonic frequencies at the zone centre of the primitive cell are calculated in the ground state's own method and magnetic order, for a metal or an insulator. They leave out the longitudinal shift, anharmonicity and the rest of the zone, so they can't show that a crystal is stable. Against 15 or more crystals' measurements, r²SCAN's and HSE06's highest frequency was typically 2 or 3% off, more if soft. Our DFT code gives the force constants, or VASP the forces on displaced atoms, from which our own scripts take them. The scripts impose the crystal's symmetry and the acoustic sum rule, and find the modes."}, "notes": ["Its times may leave out other runs that it had begun."], "structure": {"origin_choice": 2, "cell": {"a": 7.018, "c": 6.215}, "sites": [["Yb", "4a", 0, 0.75, 0.125], ["V", "4b", 0, 0.25, 0.375], ["O", "16h", 0, 0.0634, 0.1996]], "relaxed_in": "r²SCAN+D3", "starting_structure": "a calculated one from the Materials Project"}, "notes_on_the_results": {"notes": ["The electrons, or their response, did not reach self-consistency."]}, "run_times": {"this_calculation": ["Our DFT code, r²SCAN+D3 finite-difference Γ-point phonons with their ground state, with its SCF unconverged, 2 runs (12 atoms, 180 k-points, spin-polarised): 4.5 to 9.9 min each on 16 vCPUs (AMD EPYC)."]}}